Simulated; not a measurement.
{"formula": "WFeAl", "space_group": "I4mm", "property": "magnetocrystalline anisotropy and orbital moments", "method": {"name": "r²SCAN with spin–orbit coupling, in the projected form, by second variation, summed by tetrahedra", "program": "dft", "known_error": "On 20 ferromagnetic metals in our tests, given their measured structures and orders, it had the measured easy direction for 16 and the anisotropy constant within a factor of two for 10, but another order can reverse its sign. r²SCAN has no unique form for spins that can tilt. On 60 random magnets with small cells, in the DFT code but with smearing, older PAW data and coarser k-meshes, the spin–orbit part in its multicollinear form, which we trust less, differed from the projected form's by a median of 21%, and had the other sign for 6. In the projected form, second variation came within 10% of self-consistent runs for 56 of the 58 of those that had both."}, "notes": ["In the calculated order, spins are opposed in all of the Fe–Fe pairs at 2.87 Å and in none at 4.06 Å. The real crystal's pattern can be another.", "With so heavy an element, second variation can be a third off a self-consistent result.", "The anisotropy is for 0 K, and includes the dipolar energy. We haven't tested the orbital moments against measurements.", "The remaining notes are on the crystal's structure and ground state.", "r²SCAN puts the magnetic metals Cr, Fe and Co too low in energy beside many of their compounds, so one that has been made can seem unstable, most of all where that element is among its competing phases.", "r²SCAN can give a metal moments that are too large, or that the real one lacks, and can choose the wrong order."], "structure": {"cell": {"a": 2.873, "c": 9.778}, "sites": [["W", "2a", 0, 0, 0], ["Fe", "2a", 0, 0, 0.3412], ["Al", "2a", 0, 0, 0.6908]], "relaxed_in": "r²SCAN", "starting_structure": "a calculated one from the Alexandria database"}, "values": {"anisotropy_constant_MJ_per_m3": 0.7, "anisotropy_energy_meV_per_magnetic_atom": 0.18, "easy_axis": "[1 −1 0]", "hard_axis": "[110]", "direction_is_clear_of_the_k_point_error": true, "orbital_moments_μB": {"spins along [1 −1 0]": {"W": 0.016, "Fe": 0.082}, "spins along c": {"W": -0.003, "Fe": 0.073}}}, "ground_state": {"method": "r²SCAN", "program": "dft", "energy_above_hull_meV_per_atom": 117, "magnetic_order": "antiferromagnetic"}, "notes_on_the_results": {"notes": ["Spin–orbit coupling is added to the collinear state by second variation. In r²SCAN the spin moments within atomic spheres are W ±0.05, Fe ±1.71 μB.", "The easiest direction is [1 −1 0]. Spins along c cost 0.178 meV per magnetic atom more, and along [110], the hardest, 0.473. The barrier between the first two is K = 0.70 MJ/m³, to within about 0.20 from the k-points and how they are summed. The order has less symmetry than the crystal, and this is for the domain whose spins are reversed by the shortest step along [1 −1 1] and kept by that along [111].", "In meV per magnetic atom, the energy along c less that along [1 −1 0] is made of +0.168 from spin–orbit coupling in second variation with smearing, +0.021 from removing the smearing and −0.011 from the dipolar fields between the atoms (without a sample's shape). Half the change in each element's spin–orbit energy is W +0.388, Fe −0.071, Al −0.002. That splits what two elements cause together equally between them, and would add up to the first part if second order were exact. Here the shares add up to +0.315, which is far from it, so they are at best a rough guide to which element causes the anisotropy.", "Orbital moments are means over a site's atoms, projected on orthogonalised (Löwdin) atomic orbitals, in second variation, and positive where parallel to the atom's spin.", "The dipolar part is summed over the spin density of the run without spin–orbit coupling. It leaves out each atom's field on itself, taking an atom to be all the points that lie nearest to it. With touching spheres as the atoms, it would be −0.010 meV per magnetic atom, in place of −0.011.", "In its projected form, r²SCAN sees the spin density only along the direction that is being tested, so a tilt of the spins away from that direction has no exchange field.", "The finest k-mesh has 17,496 points. The directions' energies are summed on it by tetrahedra, which have no smearing but converge more slowly with the k-mesh. The density, the spin and orbital moments and the elements' shares have a Gaussian smearing of 0.1 eV. The PAW data and the cutoff, of 561 eV, are the defaults of the DFT code."]}, "run_times": {"this_property": ["r²SCAN single point (6 atoms, 648 k-points, spin-polarised): 28 s on 4 vCPUs (Intel Xeon).", "NumPy and SciPy, dipolar sum over the spin density: 3 s on 4 vCPUs (Intel Xeon).", "r²SCAN single point with force-theorem magnetic anisotropy, continued from the converged state, 2 runs (6 atoms, 648 k-points, spin-polarised): 7.3 min (5,184-point k-mesh for the non-self-consistent bands) and 18 min (17,496-point k-mesh for the non-self-consistent bands) on 4 vCPUs (Intel Xeon).", "Together these used 1.7 vCPU-hours."]}}